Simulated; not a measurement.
{"formula": "Eu2RhAl4Ge2", "space_group": "I4/mmm", "property": "relaxed structure and formation energy", "method": {"name": "r²SCAN", "program": "dft", "known_error": "On alloys and other crystals with few anions or none in our tests, it missed measured formation enthalpies by 0.05 eV per atom and volumes by 1.5% on average. Its competing phases and elements may have used any of our builds. Put on one zero, their energies agreed within 0.13 meV per atom in nine of ten, but about one magnetic run in fifty ended in another state."}, "notes": ["A learned potential took the relaxation's first steps, and DFT finished it. No distortion of lower symmetry was looked for, except any that an order of spins or orbitals brings, so the crystal may be unstable against one.", "The hull is built from a list of measured and predicted phases of these elements, in the same method. Most of those were relaxed by a learned potential and then loosely by DFT, which in a few left the potential's cell as it was.", "In our tests the cohesive energies of 22 transition metals missed by 0.4 eV per atom on average, and a compound carries its elements' errors in proportion.", "The states at the Fermi level are averaged over about 0.1 eV.", "Our list of phases has no other structure of this formula, so none was compared.", "r²SCAN puts Eu's filled 4f levels too high, which narrows the gap of a compound of divalent Eu or closes it, and its volume can be 5% too small.", "r²SCAN can choose the wrong magnetic order in a metal."], "structure": {"cell": {"a": 4.229, "c": 20.332}, "sites": [["Eu", "4e", 0, 0, 0.1861], ["Rh", "2a", 0, 0, 0], ["Al", "8g", 0, 0.5, 0.0668], ["Ge", "4e", 0, 0, 0.3471]], "relaxed_in": "r²SCAN", "before_relaxation": {"source": "a guess, made by putting other elements into another crystal's structure, and relaxing or resizing it with learned potentials", "space_group": "I4/mmm", "cell": {"a": 4.221, "c": 20.328}, "sites": [["Eu", "4e", 0, 0, 0.1859], ["Rh", "2a", 0, 0, 0], ["Al", "8g", 0, 0.5, 0.0663], ["Ge", "4e", 0, 0, 0.347]]}}, "values": {"formation_energy_eV_per_atom": -0.768, "energy_above_hull_meV_per_atom": 0, "cohesive_energy_eV_per_atom": 4.32, "band_gap_eV": 0.0, "states_at_fermi_level_per_eV_per_atom": 0.5, "unenhanced_sommerfeld_coefficient_mJ_per_K2_per_mol_of_atoms": 1.18, "density_g_per_cm3": 6.03, "volume_Å3_per_atom": 20.2, "magnetic_order": "antiferromagnetic", "kind_of_order_is_decided_in_this_method": true, "net_moment_μB_per_formula_unit": 0.0, "dimensions_of_bonding": 3, "is_polar": false, "nearest_neighbours_Å": {"Rh–Al": 2.51, "Al–Ge": 2.75, "Eu–Ge": 3.07}, "neighbours": {"Eu": "5 Ge (4 at 3.07 and 1 at 3.27 Å), 4 Al at 3.22 Å, 1 Rh at 3.78 Å and 4 Eu at 3.96 Å", "Rh": "8 Al at 2.51 Å [cube]", "Al": "2 Rh at 2.51 Å, 5 Al (1 at 2.71 and 4 at 2.99 Å), 2 Ge at 2.75 Å and 2 Eu at 3.22 Å", "Ge": "4 Al at 2.75 Å and 5 Eu (4 at 3.07 and 1 at 3.27 Å)"}, "lowest_mixture_of_other_formulas": [{"formula": "EuAlGe", "space_group": "P6_3/mmc", "share_of_atoms": 0.5, "formation_energy_eV_per_atom": -0.64, "structure_is_by_analogy": true}, {"formula": "Rh2Al5", "space_group": "P6_3/mmc", "share_of_atoms": 0.389, "formation_energy_eV_per_atom": -0.797, "structure_is_from": "the Materials Project"}, {"formula": "EuGe", "space_group": "Cmcm", "share_of_atoms": 0.111, "formation_energy_eV_per_atom": -0.809, "structure_is_from": "the Materials Project"}], "energy_above_that_mixture_meV_per_atom": -48}, "notes_on_the_results": {"notes": ["The formation energy is relative to distorted bcc Eu (antiferromagnetic in r²SCAN), fcc Rh, fcc Al and diamond Ge.", "The relaxed crystal is itself among the listed phases, one built by analogy with a form of Gd₂CoAl₄Ge₂."]}, "run_times": {"relaxation_and_ground_state": ["The learned potential PET-OMat, first guess at the structure, which DFT may not use (9 atoms): 8 s on 4 vCPUs (AMD EPYC).", "r²SCAN single point, 6 runs (spin-polarised): from 15 s (9 atoms, 64 k-points) to 39 s (18 atoms, 100 k-points, light settings) on 4 vCPUs (Intel Xeon), summing to 2.4 min.", "r²SCAN single point, 6 runs (spin-polarised): from 14 s to 32 s (both of those: 18 atoms, 100 k-points, light settings) on 16 vCPUs, summing to 1.9 min.", "r²SCAN relaxation (9 atoms, 243 k-points, spin-polarised, 6 steps): 15 s on 16 vCPUs (Intel Xeon).", "r²SCAN single point with band energies (18 atoms, 288 k-points, bands at 77 k-points, spin-polarised): 25 s on 16 vCPUs (AMD EPYC).", "Together these used 52 vCPU-minutes."]}}